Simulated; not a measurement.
{"formula": "Mg2Al2Se5", "space_group": "P-3m1", "property": "electronic permittivity and Born charges", "method": {"name": "HSE06 perturbation theory, with the ions held, on the structure from r²SCAN+rVV10", "program": "dft", "known_error": "In our tests of HSE06 on 19 crystals without moments, the electronic permittivity was typically 2% from the measured one, and at worst 35% too low."}, "notes": ["Those differ slightly, which adds to the error of any difference between the runs, and can by itself fail a check.", "The indices and the reflectance, at normal incidence, hold well below the gap and above the vibrations, and the polarisability is by Clausius and Mossotti's relation. A single permittivity is a mean over directions, and the single index and the reflectance follow from the mean electronic permittivity. The principal indices are listed lowest first, and the birefringence is their spread.", "Tensors have x along a and y in the plane of a and b, and a Born tensor is that of the atom at its site's listed position, with a row for each direction of the field. An element's sites are numbered in the structure's order.", "The structure's stability wasn't tested in HSE06.", "The remaining notes are on the crystal's structure and ground state.", "The gap in r²SCAN+rVV10 is typically 20 to 30% too narrow, by our tests."], "caution": "Some of these results are doubtful; see the notes after them.", "values": {"electronic_permittivity": 5.37, "refractive_index": 2.32, "principal_refractive_indices": [2.284, 2.335, 2.335], "birefringence": 0.051, "reflectance_below_the_gap": 0.158, "electronic_polarisability_Å3_per_formula_unit": 29.5, "electronic_permittivity_tensor": [[5.45, 0, 0], [0, 5.45, 0], [0, 0, 5.22]], "born_charges_e": [{"site": "Mg", "mean": 2.28, "tensor": [[2.39, 0, 0], [0, 2.39, 0], [0, 0, 2.07]]}, {"site": "Al", "mean": 2.44, "tensor": [[2.57, 0, 0], [0, 2.57, 0], [0, 0, 2.18]]}, {"site": "Se1", "mean": -2.38, "tensor": [[-2.53, 0, 0], [0, -2.53, 0], [0, 0, -2.08]]}, {"site": "Se2", "mean": -1.76, "tensor": [[-2.17, 0, 0], [0, -2.17, 0], [0, 0, -0.96]]}, {"site": "Se3", "mean": -1.77, "tensor": [[-1.53, 0, 0], [0, -1.53, 0], [0, 0, -2.25]]}]}, "structure": {"cell": {"a": 3.873, "c": 16.034}, "sites": [["Mg", "2d", "1/3", "2/3", 0.099], ["Al", "2d", "1/3", "2/3", 0.67], ["Se", "1a", 0, 0, 0], ["Se", "2d", "1/3", "2/3", 0.3956], ["Se", "2d", "1/3", "2/3", 0.8126]], "relaxed_in": "r²SCAN+rVV10", "starting_structure": "a calculated one from the Materials Project"}, "ground_state": {"method": "r²SCAN+rVV10", "program": "dft", "energy_above_hull_meV_per_atom": 17, "magnetic_order": "none"}, "notes_on_the_results": {"notes": ["The field's k-mesh was a little too coarse. So HSE06's response is corrected by two thirds of the change that r²SCAN shows from that mesh to a converged one, since HSE06's electronic permittivity changed by about that share in our tests. Uncorrected, the mean electronic permittivity is 5.29."]}, "run_times": {"this_property": ["HSE06 single point (9 atoms, 36 k-points): 17 s on 16 vCPUs (Intel Xeon).", "HSE06 DFPT permittivity and Born charges with their ground state (9 atoms, 36 k-points): 5.1 min on 16 vCPUs (AMD EPYC).", "r²SCAN DFPT permittivity and Born charges with their ground state (9 atoms, 36 k-points): 63 s on 4 vCPUs (AMD EPYC).", "r²SCAN DFPT permittivity and Born charges with their ground state (9 atoms, 98 k-points, 300-point k-mesh for the density and further k-points of its own for the field's response): 29 s on 16 vCPUs (AMD EPYC).", "Together these used 98 vCPU-minutes."]}}